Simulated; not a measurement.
{"formula": "BaTe2", "space_group": "I4/mcm", "property": "relaxed structure and formation energy", "method": {"name": "r²SCAN+rVV10", "program": "dft", "known_error": "On compounds with a large volume per atom in our tests, it missed measured formation enthalpies by 0.06 eV per atom and volumes by 1.7% on average. Its competing phases and elements may have used any of our builds. Put on one zero, their energies agreed within 0.13 meV per atom in nine of ten, but about one magnetic run in fifty ended in another state."}, "notes": ["A learned potential took the relaxation's first steps, and DFT finished it. No distortion of lower symmetry was looked for, except any that an order of spins or orbitals brings, so the crystal may be unstable against one.", "The values with spin–orbit coupling rest on a further run, with no atom moved. All the others leave it out.", "The hull is built from a list of measured and predicted phases of these elements, in the same method. Most of those were relaxed by a learned potential and then loosely by DFT, which in a few left the potential's cell as it was.", "The formation energy is relative to bcc Ba and trigonal Te.", "Without spin–orbit coupling, a narrow gap in r²SCAN+rVV10 of a compound of Sb, Te, Hg or Tl can be too wide as well as too narrow."], "structure": {"cell": {"a": 7.204, "c": 8.925}, "sites": [["Ba", "4a", 0, 0, 0.25], ["Te", "8h", 0.1368, 0.6368, 0]], "relaxed_in": "r²SCAN+rVV10", "before_relaxation": {"source": "a calculated one from the Materials Project", "space_group": "I4/mcm", "cell": {"a": 7.266, "c": 9.083}, "sites": [["Ba", "4a", 0, 0, 0.25], ["Te", "8h", 0.1361, 0.6361, 0]]}}, "values": {"formation_energy_eV_per_atom": -1.433, "energy_above_hull_meV_per_atom": 0, "cohesive_energy_eV_per_atom": 3.84, "band_gap_eV": 0.73, "gap_is_direct": false, "least_direct_gap_eV": 1.52, "density_g_per_cm3": 5.63, "volume_Å3_per_atom": 38.6, "magnetic_order": "none", "formation_energy_with_spin_orbit_eV_per_atom": -1.427, "band_gap_with_spin_orbit_eV": 0.68, "least_direct_gap_with_spin_orbit_eV": 1.43, "dimensions_of_bonding": 3, "is_polar": false, "nearest_neighbours_Å": {"Te–Te": 2.79, "Ba–Te": 3.58}, "neighbours": {"Ba": "8 Te at 3.58 Å [distorted BaTe₈ square antiprism]", "Te": "1 Te at 2.79 Å and 4 Ba at 3.58 Å"}, "lowest_mixture_of_other_formulas": [{"formula": "BaTe3", "space_group": "P-42_1m", "share_of_atoms": 0.667, "formation_energy_eV_per_atom": -1.085, "structure_is_from": "the Materials Project"}, {"formula": "BaTe", "space_group": "Fm-3m", "share_of_atoms": 0.333, "formation_energy_eV_per_atom": -2.114, "structure_is_from": "the Materials Project"}], "energy_above_that_mixture_meV_per_atom": -5}, "notes_on_the_results": {"notes": ["Through its 8 Te, Ba shares faces with 2 Ba, edges with 4 Ba, and corners with 8 Ba.", "Learned potentials relaxed some other structures of this formula and put them higher, and DFT didn't calculate them, so one may still be lower. The nearest are in space groups C2/c and Pa-3, and are estimated to lie about 25 and 165 meV per atom higher.", "The relaxed crystal is itself among the listed phases, one from the Materials Project, and the Materials Project or the COD lists a sample in its space group.", "No moments survive from a start with parallel spins.", "The band gap is indirect, from the zone-boundary point k = (0, 0, 1) to a point near k = (0.28, 0.28, 0). The least direct gap lies at a point near k = (0.23, 0.23, 0). Here k is in the reciprocal axes of the conventional cell."]}, "run_times": {"relaxation_and_ground_state": ["r²SCAN+rVV10 single point, 2 runs (6 atoms, 75 k-points): 6 s and 8 s (spin-polarised) on 4 vCPUs (AMD EPYC).", "r²SCAN+rVV10 relaxation (6 atoms, 72 k-points, 6 steps): 11 s on 4 vCPUs (AMD EPYC).", "r²SCAN+rVV10 relaxation (6 atoms, 192 k-points, 5 steps): 7 s on 16 vCPUs (AMD EPYC).", "r²SCAN+rVV10 single point with band energies, 2 runs (6 atoms, 5×5×5 k-mesh): 7 s (bands at 11 k-points) and 13 s (bands at 59 k-points) on 4 vCPUs (AMD EPYC).", "r²SCAN+rVV10+SOC single point with band energies (6 atoms, 75 k-points, bands at 9 k-points): 6 s on 16 vCPUs (AMD EPYC).", "Together these used 6.5 vCPU-minutes."]}}